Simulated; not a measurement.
{"formula": "CsAgInBr6", "space_group": "C2", "property": "relaxed structure and formation energy", "method": {"name": "r²SCAN+rVV10", "program": "dft"}, "notes": ["A learned potential took the relaxation's first steps, and DFT finished it. No distortion of lower symmetry was looked for, except any that an order of spins or orbitals brings, so the crystal may be unstable against one.", "The hull is built from a list of measured and predicted phases of these elements, in the same method. Most of those were relaxed by a learned potential and then loosely by DFT, which in a few left the potential's cell as it was.", "In our tests the cohesive energies of 22 transition metals missed by 0.4 eV per atom on average, and a compound carries its elements' errors in proportion.", "A label such as Br1 counts that element's sites, in the structure's order.", "The formation energy is relative to bcc Cs, fcc Ag, fcc In and solid Br₂.", "Our list of phases has no other structure of this formula, so none was compared.", "Its gap is called direct or indirect in the zone of the magnetic cell, which is twice as large as the crystal's primitive cell and folds its bands.", "Without a U, the gap in r²SCAN+rVV10 of a compound with moments on an open d shell can be several times too narrow.", "r²SCAN+rVV10 can choose the wrong magnetic order, or give one to a crystal that really has none."], "structure": {"cell": {"a": 7.297, "b": 11.524, "c": 8.068, "beta": 94.4}, "sites": [["Cs", "2a", 0, 0, 0], ["Ag", "2b", 0, 0.3073, 0.5], ["In", "2b", 0, 0.6541, 0.5], ["Br", "4c", 0.1276, 0.473, 0.6953], ["Br", "4c", 0.1721, 0.7915, 0.7164], ["Br", "4c", 0.1924, 0.1509, 0.6728]], "relaxed_in": "r²SCAN+rVV10", "before_relaxation": {"source": "a calculated one from the Alexandria database", "space_group": "C2", "cell": {"a": 7.608, "b": 11.87, "c": 8.077, "beta": 94.92}, "sites": [["Cs", "2a", 0, 0, 0], ["Ag", "2b", 0, 0.3113, 0.5], ["In", "2b", 0, 0.6567, 0.5], ["Br", "4c", 0.1112, 0.4768, 0.7019], ["Br", "4c", 0.1703, 0.7882, 0.7211], ["Br", "4c", 0.1961, 0.1587, 0.671]]}}, "values": {"formation_energy_eV_per_atom": -0.978, "energy_above_hull_meV_per_atom": 82, "cohesive_energy_eV_per_atom": 2.7, "band_gap_eV": 0.47, "gap_is_direct": false, "least_direct_gap_eV": 0.54, "density_g_per_cm3": 4.1, "volume_Å3_per_atom": 37.58, "magnetic_order": "antiferromagnetic", "kind_of_order_is_decided_in_this_method": true, "net_moment_μB_per_formula_unit": 0.0, "dimensions_of_bonding": 3, "is_polar": true, "nearest_neighbours_Å": {"Ag–Br": 2.6, "In–Br": 2.61, "Cs–Br": 3.54}, "neighbours": {"Cs": "6 Br (4 at 3.54 and 2 at 3.61 Å) [CsBr₆ octahedron, angles 71 to 121°]", "Ag": "6 Br (2 at 2.60, 2 at 2.62 and 2 at 3.07 Å) [AgBr₆ octahedron, uneven bonds, angles 82 to 97°]", "In": "6 Br (2 at 2.61, 2 at 2.73 and 2 at 2.74 Å) [InBr₆ octahedron, angles 81 to 105°]", "Br1": "1 Ag at 2.60 Å, 1 In at 2.74 Å (Ag–Br–In 97°) and 1 Cs at 3.54 Å", "Br2": "1 In at 2.61 Å, 1 Ag at 3.07 Å (In–Br–Ag 91°) and 1 Cs at 3.61 Å", "Br3": "1 Ag at 2.62 Å, 1 In at 2.73 Å (Ag–Br–In 98°) and 1 Cs at 3.54 Å"}, "shortest_distances_of_other_pairs_Å": {"Ag–In": 4.0}, "lowest_mixture_of_other_formulas": [{"formula": "CsAgBr3", "space_group": "Pm-3m", "share_of_atoms": 0.556, "formation_energy_eV_per_atom": -1.103, "structure_is_from": "the Materials Project"}, {"formula": "InBr3", "space_group": "C2/m", "share_of_atoms": 0.444, "formation_energy_eV_per_atom": -1.007, "structure_is_from": "the Materials Project"}], "energy_above_that_mixture_meV_per_atom": 82}, "notes_on_the_results": {"notes": ["Through its 6 Br, Ag shares edges with 3 In. Through its 6 Br, In shares edges with 3 Ag. That count leaves out Cs."], "on_the_method": {"known_error": "On compounds with a large volume per atom in our tests, it missed measured formation enthalpies by 0.06 eV per atom and volumes by 1.7% on average. Its competing phases and elements may have used any of our builds. Put on one zero, their energies agreed within 0.13 meV per atom in nine of ten, but about one magnetic run in fifty ended in another state."}}, "run_times": {"relaxation_and_ground_state": ["The learned potential PET-MAD, first guess at the structure, which DFT may not use (9 atoms): 16 s on 4 vCPUs (AMD EPYC).", "r²SCAN+rVV10 single point, 6 runs (9 atoms): from 18 s (45 k-points, light settings) to 31 s (48 k-points, spin-polarised, light settings) on 4 vCPUs (Intel Xeon), summing to 2.8 min.", "r²SCAN+rVV10 single point, 6 runs (spin-polarised): from 10 s to 20 s (both of those: 18 atoms, 24 k-points, light settings) on 16 vCPUs (Intel Xeon), summing to 84 s.", "r²SCAN+rVV10 relaxation, 4 runs (spin-polarised): from 22 s (9 atoms, 128 k-points, 2 steps) to 63 s (18 atoms, 72 k-points, 2 steps) on 16 vCPUs (Intel Xeon), summing to 2.5 min.", "r²SCAN+rVV10 single point with band energies, 2 runs (18 atoms, 72 k-points, spin-polarised): 2.0 min (bands at 140 k-points) and 2.2 min (bands at 73 k-points) on 16 vCPUs (Intel Xeon).", "Together these used 2.4 vCPU-hours."]}}